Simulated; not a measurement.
{"formula": "NaPbB5O9", "space_group": "P2_1/c", "property": "point defect", "of": {"defect": "Si on B's site", "site": ["B", "4e", 0.3349, 0.1129, 0.7257]}, "method": {"name": "HSE06 supercell at one k-point, with the atoms held where r²SCAN left them after a search in PBEsol, and corrected for its size", "program": "VASP 6.6.1, with our DFT code for the band gap and the permittivities, and pydefect 0.10.1 for the correction"}, "notes": ["Only the nearest neighbours are listed, so longer bonds may be left out.", "In such a compound of Pb, HSE06's gap may be too wide as well as too narrow, and the levels' depths err with it.", "The remaining notes are on the crystal's structure and ground state.", "The gap in r²SCAN is typically 20 to 30% too narrow, by our tests.", "With spin–orbit coupling a gap in r²SCAN is usually too narrow, so it needn't be nearer the real one than the gap without."], "caution": "Some of these results are doubtful; see the notes after them.", "structure": {"cell": {"a": 6.525, "b": 13.067, "c": 8.594, "beta": 104.74}, "sites": [["Na", "4e", 0.0351, 0.0886, 0.3704], ["Pb", "4e", 0.4107, 0.7112, 0.4442], ["B", "4e", 0.0449, 0.1516, 0.8535], ["B", "4e", 0.0806, 0.2455, 0.1178], ["B", "4e", 0.2934, 0.5516, 0.7538], ["B", "4e", 0.3349, 0.1129, 0.7257], ["B", "4e", 0.4105, 0.562, 0.1314], ["O", "4e", 0.0044, 0.6733, 0.4933], ["O", "4e", 0.0107, 0.7436, 0.7556], ["O", "4e", 0.0828, 0.5636, 0.7211], ["O", "4e", 0.2463, 0.1934, 0.6024], ["O", "4e", 0.267, 0.1287, 0.8706], ["O", "4e", 0.2722, 0.0139, 0.6492], ["O", "4e", 0.3334, 0.6526, 0.0731], ["O", "4e", 0.3715, 0.0426, 0.3181], ["O", "4e", 0.4309, 0.6264, 0.7312]], "relaxed_in": "r²SCAN", "starting_structure": "a measured one from the Crystallography Open Database"}, "values": {"host_band_gap_eV": 5.95, "stable_charges": null, "transition_levels": [{"charges": "+1/-1", "above_valence_band_eV": null, "below_conduction_band_eV": null}]}, "ground_state": {"method": "r²SCAN", "program": "our DFT code", "energy_above_hull_meV_per_atom": 0, "magnetic_order": "none"}, "notes_on_the_results": {"notes": ["Charges from +1 to −1 were calculated, in a supercell of 128 atoms whose images lie 9.4 Å apart. There, at one mean-value k-point, away from Γ, VASP relaxed 14 defect structures with PBEsol, and then, with r²SCAN, the best at each charge that the defect held. A relaxation stops, often at its first step in the second functional, once it is predicted to gain under 4 meV more in the first or 8 meV in the second, and that gain is counted. One that runs out of steps may have up to 50 meV left. The size correction (after Kumagai and Oba) uses a static permittivity of 6.2 to 10.6 by axis. Of three sites it is on the one that is lowest at a charge of +1, by 0.57 and 0.77 eV in PBEsol. Its other charges were started only there, and on another site its levels may differ. Of the five sites that B has, only three were calculated.", "VASP then ran HSE06 on three of the defect's structures and on the perfect cell, with the atoms held. Those are the states that were stable in r²SCAN or might become so, and the hybrid hasn't tested any other charge. The valence-band top is the perfect cell's highest level, moved by r²SCAN's step from its k-point to the true top, and the gap of 5.9 eV is HSE06's by our DFT code. These values leave out spin–orbit coupling, which narrows the ground state's gap by 0.43 eV.", "The study in r²SCAN has these doubts. At a charge of −1, but for the move of the conduction-band bottom to HSE06's, electrons are bound hardly more deeply than in the perfect crystal, if at all, and may lie on the host. So that charge isn't counted. Whether a charge more negative than +1 is stable isn't known, since that turns on an energy that this method can't give. The hybrid ran only on its structures, so a level beside a charge of −1 isn't settled here either.", "As the Fermi level rises through the gap, the defect's charge seems to go from +1 to −1. (+1/−1) isn't settled, and came out 4.93 eV above the valence-band top and 1.01 eV below the conduction-band bottom. It takes more than one electron at once (negative U), and there the charge 0 lies 0.25 eV higher.", "Counting from the valence-band top, the study from r²SCAN's energies, in the same gap, has (+1/−1) at 4.90 eV. Not all of that study's levels are settled.", "At a charge of +1, it has 4 O at 1.60 to 1.64 Å, where B had 4 O at 1.44 to 1.50 Å. At a charge of −1, it has 3 O at 1.65 to 1.73 Å, where B had 4 O at 1.44 to 1.50 Å (of which 1 O is now 3.44 Å away), and lies 1.8 Å off the site, and one O atom has moved 1.2 Å off its site.", "The remaining notes are on the crystal's structure and ground state.", "The ground state's band edges weren't searched for again with spin–orbit coupling, so its gap with that may be too wide."], "on_the_method": {"known_error": "Twenty donors' levels were 0.13 eV from measured ones on average, but the eight deeper than 0.1 eV were 0.3 off and the worst 1.2."}}, "run_times": {"this_property": ["Our DFT code, r²SCAN single point (64 atoms, 20 k-points): 11 s on 16 vCPUs (AMD EPYC).", "Our DFT code, HSE06 single point with band energies (64 atoms, 8 k-points, bands at 1 k-point): 4.0 min on 32 vCPUs (AMD EPYC).", "Our DFT code, r²SCAN single point with band energies (64 atoms, 45 k-points, bands at 4 k-points): 17 s on 16 vCPUs (AMD EPYC).", "Our DFT code, r²SCAN DFPT Γ-point phonons, permittivity and Born charges with their ground state (64 atoms, 20 k-points, further k-points of its own for the field's response): 5.8 min on 16 vCPUs (AMD EPYC).", "pydefect, finite-size charge corrections, 15 runs: 2 to 3 s each on 4 vCPUs, summing to 42 s.", "Its runs, timed or not, include those on the perfect crystal, and the semilocal search for the defect's structures."]}}